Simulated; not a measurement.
{"material": "amorphous La₄₇Hf₃₀Al₂₃ oxide", "family": "amorphous high-κ oxides", "design": {"base": "La", "second": "Hf", "second_percent": 30, "third": "Al", "third_percent": 23, "fourth": null, "fourth_percent": 0, "nitrogen": 0}, "nominal_atomic_percent": {"Al": 8.68, "Hf": 11.32, "La": 17.74, "O": 62.26}, "method": "One cell of this glass, which learned potentials quenched from the melt and DFT then relaxed. One cell's values scatter about the glass's. Springs kept the hot anions from pairing. So fast a quench leaves more disorder than a real glass has, and the composition may really crystallise or unmix. VASP then calculated the cells in r²SCAN+rVV10 at one k-point, without spin. A cell counts as relaxed if no force is over 0.15 eV/Å. A learned potential proposes how the ions follow a strain or a field, and directions in which it slides are pinned. That can leave one cell's modulus a fifth too high. The moduli are Voigt's averages, an upper bound. Neighbours are counted within 1.32 times the cation's usual distance to its three nearest anions, and their means are over the cations. The mean bond length averages each kind of bond's median. The formation energy is from the elements' crystals and molecules, whose runs had their own cutoff and k-meshes, with no correction. The electrons' responses are plain r²SCAN's. The spectrum is of independent electrons on a finer mesh, with the empty bands raised by HSE06's shift. Tauc's line is fitted where α is 30,000 to 200,000 per cm, and no gap is given where it ends well below the cells' lowest transitions. The index is at 633 nm, from ε∞ in a finite field, with that spectrum's dispersion.", "check_against_measurements": {"summary": "Against measurements on dense films and bulk glasses of oxides and oxynitrides, this method's mean error, and its root-mean-square error in a change, were: density 1% low and 5% (45 cases); Young's modulus 18% low and 21% (29 cases); index 1% high and 3% (34 cases); dielectric constant κ 3% low and 37% (76 cases); Tauc gap 13% low and 23% (31 cases, and 1 with no value). Over amorphous materials of all sorts, they were 1% high and 2% for 50 bond lengths, and 1% high and 13% for 53 coordination numbers. No formation energy or thermal conductivity was compared.", "properties": {"density": {"bar": "met", "least_change_taken_as_resolved": "12%"}, "Young's modulus": {"bar": "missed, with an error in a change of 21% (23% among films), against a bar of 11% and 64% for predicting no change", "least_change_taken_as_resolved": "26%"}, "refractive index": {"bar": "missed, with an error in a change of 4.1% among films, against a bar of 3.5% and 19% for predicting no change", "least_change_taken_as_resolved": "7%"}, "dielectric constant κ": {"bar": "missed, with an error in a change of 37% (45% among films), against a bar of 15% and 90% for predicting no change", "least_change_taken_as_resolved": "57%"}, "Tauc gap": {"bar": "missed, with an error in a change of 23%, against a bar of 9% and 39% for predicting no change", "least_change_taken_as_resolved": "26%"}, "mean bond length": {"bar": "missed, with an error in a change of 2.7% among films, against a bar of 2% and 22% for predicting no change", "least_change_taken_as_resolved": "4%"}, "mean coordination number": {"bar": "missed, with an error in a change of 13% (15% among films), against a bar of 10% and 69% for predicting no change", "least_change_taken_as_resolved": "17%"}}}, "known_limit": "In the comparison with measurements, five of nine films with much La or Zr had a calculated κ of 1.6 to 1.8 times the measured one, though two of LaLuO₃ had a third too little. So a rise in κ that comes from adding either may not be real.", "atoms_in_the_cell": {"Al": 9, "Hf": 11, "La": 17, "O": 61}, "density_g_per_cm3": 6.574, "youngs_modulus_gpa": 98.668, "mean_coordination": 6.081, "mean_bond_length_angstrom": 2.255, "formation_energy_ev_per_atom": -3.638, "bulk_modulus_gpa": 92.541, "shear_modulus_gpa": 37.309, "failures": [], "structure_from_the_learned_potential": {"cubic_cell_side_angstrom": 11.187, "positions_angstrom": {"Al": [[4.868, 7.44, 10.082], [1.595, 5.929, 1.853], [3.906, 3.987, 1.327], [10.462, 4.573, 0.756], [8.811, 2.364, 3.891], [6.305, 4.286, 3.445], [8.5, 4.943, 5.654], [2.987, 1.271, 0.83], [1.513, 9.993, 7.469]], "Hf": [[4.352, 10.949, 9.086], [7.137, 1.195, 9.251], [1.067, 2.888, 3.153], [6.77, 7.309, 4.32], [7.819, 10.234, 3.459], [3.512, 4.614, 4.618], [10.003, 10.318, 8.94], [2.05, 5.727, 10.028], [4.241, 7.206, 2.186], [4.657, 10.328, 3.067], [10.14, 8.373, 5.999]], "La": [[7.512, 10.801, 6.524], [10.646, 1.531, 6.213], [10.229, 7.077, 9.878], [9.485, 3.312, 9.147], [7.231, 9.588, 11.098], [7.234, 5.444, 11.151], [3.429, 1.195, 5.974], [1.741, 2.193, 9.214], [7.419, 7.015, 7.941], [5.089, 4.063, 7.914], [1.868, 9.225, 11.106], [1.049, 5.158, 6.704], [10.021, 8.167, 1.895], [10.26, 0.895, 0.842], [1.055, 10.269, 3.821], [3.747, 8.244, 5.896], [6.24, 1.811, 1.162]], "O": [[5.645, 0.401, 10.486], [5.084, 8.339, 3.668], [5.975, 7.645, 6.135], [9.464, 3.223, 0.327], [7.94, 10.378, 8.914], [1.377, 4.258, 4.621], [7.725, 7.537, 10.306], [5.215, 5.901, 3.54], [10.725, 0.93, 9.606], [8.774, 5.416, 9.238], [4.042, 0.787, 2.126], [3.679, 1.604, 8.325], [0.177, 3.214, 7.685], [1.391, 1.75, 1.386], [2.844, 0.194, 10.574], [2.527, 6.636, 3.144], [1.044, 8.86, 6.169], [6.437, 10.674, 2.018], [3.047, 5.458, 0.844], [0.746, 9.56, 8.968], [9.407, 5.989, 0.86], [3.061, 3.607, 2.812], [3.603, 9.082, 1.738], [3.25, 10.274, 4.548], [6.044, 10.748, 4.571], [3.239, 3.419, 6.268], [5.534, 6.061, 9.172], [0.428, 4.646, 2.088], [9.657, 6.32, 6.01], [5.247, 3.581, 4.674], [7.233, 4.927, 6.892], [10.65, 8.583, 4.026], [3.202, 6.064, 6.023], [8.074, 0.91, 11.031], [6.715, 3.131, 9.64], [9.142, 10.437, 2.059], [8.201, 8.853, 5.209], [5.802, 0.456, 7.796], [1.401, 0.55, 7.152], [9.865, 9.388, 10.746], [7.608, 5.446, 4.16], [0.62, 9.938, 1.679], [5.431, 7.118, 0.568], [3.295, 9.897, 7.603], [0.885, 7.063, 0.678], [3.815, 2.686, 0.192], [5.246, 9.082, 9.585], [3.129, 7.434, 10.106], [8.508, 1.578, 7.757], [10.031, 10.446, 6.762], [1.365, 1.387, 4.511], [2.877, 4.385, 8.905], [8.645, 0.679, 4.547], [0.363, 4.611, 10.509], [5.645, 4.18, 1.648], [9.536, 8.274, 7.989], [0.939, 6.508, 8.595], [9.241, 3.397, 5.275], [7.419, 2.893, 3.01], [10.329, 2.204, 3.003], [7.694, 8.247, 2.756]]}}, "structure_relaxed_by_dft": {"cubic_cell_side_angstrom": 11.188, "positions_angstrom": {"Al": [[4.867, 7.437, 10.095], [1.595, 5.926, 1.888], [3.911, 3.984, 1.314], [10.446, 4.587, 0.783], [8.806, 2.361, 3.891], [6.291, 4.255, 3.442], [8.459, 4.937, 5.64], [2.988, 1.271, 0.827], [1.524, 9.973, 7.461]], "Hf": [[4.358, 10.94, 9.088], [7.136, 1.194, 9.24], [1.077, 2.905, 3.155], [6.787, 7.303, 4.314], [7.817, 10.231, 3.46], [3.523, 4.634, 4.583], [10.001, 10.334, 8.926], [2.038, 5.725, 10.075], [4.241, 7.189, 2.182], [4.658, 10.319, 3.046], [10.124, 8.384, 5.992]], "La": [[7.505, 10.819, 6.501], [10.657, 1.542, 6.202], [10.213, 7.088, 9.865], [9.496, 3.302, 9.188], [7.238, 9.59, 11.096], [7.243, 5.42, 11.139], [3.462, 1.207, 5.97], [1.742, 2.167, 9.227], [7.419, 7.012, 7.925], [5.091, 4.072, 7.89], [1.85, 9.225, 11.093], [1.224, 5.091, 6.802], [10.023, 8.196, 1.886], [10.262, 0.902, 0.858], [1.064, 10.297, 3.83], [3.769, 8.256, 5.879], [6.25, 1.805, 1.142]], "O": [[5.657, 0.389, 10.477], [5.129, 8.331, 3.637], [5.999, 7.685, 6.12], [9.407, 3.261, 0.368], [7.936, 10.387, 8.903], [1.399, 4.269, 4.628], [7.72, 7.528, 10.283], [5.19, 5.879, 3.546], [10.746, 0.929, 9.644], [8.778, 5.408, 9.202], [4.052, 0.787, 2.113], [3.686, 1.594, 8.327], [0.177, 3.19, 7.704], [1.391, 1.763, 1.377], [2.857, 0.181, 10.575], [2.55, 6.596, 3.183], [1.047, 8.836, 6.169], [6.432, 10.662, 2.011], [3.05, 5.464, 0.867], [0.74, 9.561, 8.959], [9.407, 6.016, 0.849], [3.057, 3.609, 2.792], [3.582, 9.064, 1.749], [3.268, 10.288, 4.55], [6.037, 10.745, 4.566], [3.23, 3.451, 6.279], [5.52, 6.057, 9.172], [0.413, 4.658, 2.111], [9.508, 6.379, 5.998], [5.217, 3.533, 4.657], [7.171, 4.91, 6.864], [10.633, 8.635, 4.023], [3.283, 6.068, 6.025], [8.085, 0.921, 11.016], [6.722, 3.126, 9.671], [9.124, 10.46, 2.045], [8.197, 8.883, 5.2], [5.8, 0.476, 7.784], [1.403, 0.529, 7.148], [9.861, 9.401, 10.738], [7.576, 5.413, 4.133], [0.62, 9.97, 1.672], [5.445, 7.105, 0.575], [3.306, 9.884, 7.609], [0.899, 7.062, 0.698], [3.792, 2.693, 0.167], [5.245, 9.079, 9.59], [3.132, 7.426, 10.147], [8.538, 1.575, 7.776], [10.032, 10.454, 6.753], [1.402, 1.4, 4.508], [2.823, 4.41, 8.878], [8.647, 0.677, 4.548], [0.359, 4.592, 10.544], [5.646, 4.173, 1.646], [9.522, 8.3, 7.985], [0.941, 6.514, 8.64], [9.214, 3.395, 5.279], [7.402, 2.857, 3.008], [10.34, 2.205, 3.026], [7.727, 8.235, 2.758]]}}, "run_times": ["melt and quench on the learned potential PET-MAD-S 1.6 (with VASP's single points, to correct its pressure), 6 runs (98 to 101 atoms): 4,221 to 10,005 s each on 4 vCPUs (AMD EPYC, Intel Xeon).", "r²SCAN+rVV10 relaxation in VASP, 6 runs (98 to 101 atoms): 419 to 1,630 s each on 16 vCPUs (AMD EPYC, Intel Xeon).", "r²SCAN response to a field in VASP, 4 runs (98 to 101 atoms): 1,886 to 6,066 s each on 16 vCPUs (AMD EPYC, Intel Xeon).", "r²SCAN+rVV10 force constants in VASP, 4 runs (98 to 101 atoms): 1,021 to 2,102 s each on 16 vCPUs (AMD EPYC, Intel Xeon).", "r²SCAN+rVV10 elastic constants in VASP, 6 runs (98 to 101 atoms): 1,782 to 4,962 s each on 16 vCPUs (AMD EPYC, Intel Xeon).", "HSE06 levels in VASP, 4 runs (98 to 101 atoms): 327 to 574 s each on 16 vCPUs (AMD EPYC, Intel Xeon).", "r²SCAN optical spectrum in VASP, 4 runs (98 to 101 atoms): 981 to 1,222 s each on 16 vCPUs (AMD EPYC)."]}